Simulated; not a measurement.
{"formula": "MgH4S2Cl2", "space_group": "C2/m", "property": "effective masses", "method": {"name": "r²SCAN+rVV10 without spin–orbit coupling or phonons, as the bare bands' conductivity masses, averaged over each edge's carriers at 300 K", "program": "The DFT code and BoltzTraP2 26.3.1", "known_error": "In our tests against HSE06 with spin–orbit coupling, r²SCAN's mean masses were 8% off for the electrons of 12 semiconductors and 13% off for the holes of nine, which were mostly too light."}, "notes": ["A carrier's mass is the harmonic mean over directions.", "The distance to the next band is the least at one k-point, among the states within 0.1 eV of the edge.", "The remaining notes are on the crystal's structure and ground state.", "The gap in r²SCAN+rVV10 is typically 20 to 30% too narrow, by our tests."], "structure": {"cell": {"a": 7.541, "b": 10.843, "c": 3.611, "beta": 92.51}, "sites": [["Mg", "2a", 0, 0, 0], ["H", "8j", 0.097, 0.3307, 0.204], ["S", "4g", 0, 0.2493, 0], ["Cl", "4i", 0.2227, 0, 0.5053]], "relaxed_in": "r²SCAN+rVV10", "starting_structure": "a calculated one from the Open Quantum Materials Database"}, "values": {"electron_mass_mₑ": 0.4, "electron_masses_by_direction_mₑ": {"along b": 0.36, "at 28° from the normal to the ab plane": 0.39, "at 3° from [10−1]": 0.47}, "electron_density_of_states_mass_mₑ": 0.4, "effective_density_of_conduction_states_at_300_K_per_cm3": 6.3e+18, "conduction_bottom_at": "Γ", "distance_to_the_next_conduction_band_eV": 0.54, "hole_mass_mₑ": 1.2, "hole_masses_by_direction_mₑ": {"at 29° from [10−1]": 0.66, "at 10° from [101]": 1.1, "along b": 8.7}, "hole_density_of_states_mass_mₑ": 1.6, "effective_density_of_valence_states_at_300_K_per_cm3": 5.3e+19, "valence_top_at": "Γ", "distance_to_the_next_valence_band_eV": 0.44}, "ground_state": {"method": "r²SCAN+rVV10", "program": "dft", "energy_above_hull_meV_per_atom": 57, "magnetic_order": "none"}, "run_times": {"this_property": ["r²SCAN+rVV10 single point with band energies, 5 runs (9 atoms, 72 k-points): from 5 s (bands at 116 k-points) to 11 s (bands at 262 k-points) on 16 vCPUs (Intel Xeon), summing to 34 s.", "BoltzTraP2, band interpolation and Boltzmann transport (9 atoms, 5 bands, 643 irreducible k-points): 10 s on 4 vCPUs (AMD EPYC).", "Together these used 9.7 vCPU-minutes."]}}